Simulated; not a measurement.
{"formula": "Hf2N2S", "space_group": "Immm", "property": "spin–orbit splittings at the band edges", "method": {"name": "r²SCAN with spin–orbit coupling", "program": "dft", "known_error": "In our tests on 11 semiconductors with no atom heavier than tellurium, r²SCAN's split-off energies were typically 5% under the measured ones (in Carrier and Wei, arXiv:cond-mat/0403409), while its gaps are usually too narrow, and its spin splittings have had only one test against measurement (Sakano et al., arXiv:1205.3005)."}, "notes": ["The bands, and so the gap, were made self-consistent with spin–orbit coupling, with no atom moved.", "The crystal has an inversion, which with time reversal keeps every level twofold, so no band's spins are split.", "The remaining notes are on the crystal's structure and ground state.", "A real form can lie above another if it is made at high pressure or temperature. DFT can also misrank two forms, as r²SCAN puts rutile above anatase, and hcp Co above bcc.", "The gap in r²SCAN is typically 20 to 30% too narrow, by our tests."], "caution": "The crystal's structure or ground state is in some doubt; see the notes after the results.", "structure": {"cell": {"a": 3.504, "b": 4.13, "c": 11.454}, "sites": [["Hf", "4i", 0, 0, 0.174], ["N", "4j", 0.5, 0, 0.2786], ["S", "2b", 0, 0.5, 0.5]], "relaxed_in": "r²SCAN", "starting_structure": "a calculated one from the Materials Project"}, "values": {"r²SCAN_gap_without_the_coupling_eV": 2.48, "r²SCAN_gap_with_the_coupling_eV": 2.48, "valence_top_at": "Γ", "conduction_bottom_at": "Γ", "valence_spin_splitting_meV": 0, "valence_spin_splitting_coefficient_α_eV_Å": 0, "conduction_spin_splitting_meV": 0, "conduction_spin_splitting_coefficient_α_eV_Å": 0}, "ground_state": {"method": "r²SCAN", "program": "dft", "energy_above_hull_meV_per_atom": 44, "magnetic_order": "none"}, "notes_on_the_results": {"notes": ["Without the coupling, neither edge is a threefold level that lies clear of the other bands, so no split-off energy is given.", "The remaining notes are on the crystal's structure and ground state.", "The crystal lies 44 meV per atom above another structure of this formula, one built by analogy with a form of Zr₂N₂S, in space group P6_3/mmc."]}, "run_times": {"this_property": ["r²SCAN+SOC single point with band energies (5 atoms, 144 k-points, with a search for the band edges over many further k-points): 8 s on 16 vCPUs (AMD EPYC)."]}}